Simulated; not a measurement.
{"formula": "Sc5PtCu4", "space_group": "P4/mmm", "property": "electric field gradients and quadrupole couplings", "method": {"name": "r²SCAN", "program": "dft", "known_error": "These runs use's own PAW data, which differ from the ground state's."}, "notes": ["The gradients are for atoms at rest. Vzz is the tensor's principal value of largest size. A coupling is the size of eQVzz/h, for the isotope's tabulated quadrupole moment Q (Stone, IAEA, INDC(NDS)-0833, 2021). A site's number counts its element's sites in the structure's order.", "Spin–orbit coupling is left out, which can move the gradients at and beside Pt. In our tests it moved some heavy elements' by next to nothing, and Bi's in Bi₂Se₃ by over half.", "We haven't compared a gradient at Pt with measurement, so the known error doesn't cover it."], "structure": {"cell": {"a": 3.25, "c": 16.201}, "sites": [["Sc", "1a", 0, 0, 0], ["Sc", "2g", 0, 0, 0.1994], ["Sc", "2g", 0, 0, 0.3986], ["Pt", "1d", 0.5, 0.5, 0.5], ["Cu", "2h", 0.5, 0.5, 0.0983], ["Cu", "2h", 0.5, 0.5, 0.2992]], "relaxed_in": "r²SCAN", "starting_structure": "a calculated one from the Alexandria database"}, "values": {"sites": {"Sc1": {"Vzz_1e21_V_per_m2": 0.31, "asymmetry": 0.0, "isotope": "45Sc", "quadrupole_coupling_size_MHz": 1.65, "highest_NQR_line_MHz": 0.353}, "Sc2": {"Vzz_1e21_V_per_m2": -0.29, "asymmetry": 0.0, "isotope": "45Sc", "quadrupole_coupling_size_MHz": 1.54, "highest_NQR_line_MHz": 0.33}, "Sc3": {"Vzz_1e21_V_per_m2": 0.11, "asymmetry": 0.0, "isotope": "45Sc", "quadrupole_coupling_size_MHz": 0.562, "highest_NQR_line_MHz": 0.12}, "Pt": {"Vzz_1e21_V_per_m2": -7.81, "asymmetry": 0.0, "Vzz_axis": "along c"}, "Cu1": {"Vzz_1e21_V_per_m2": -0.21, "asymmetry": 0.0, "isotope": "63Cu", "quadrupole_coupling_size_MHz": 1.12, "highest_NQR_line_MHz": 0.559}, "Cu2": {"Vzz_1e21_V_per_m2": 0.66, "asymmetry": 0.0, "isotope": "63Cu", "quadrupole_coupling_size_MHz": 3.52, "highest_NQR_line_MHz": 1.76}}}, "ground_state": {"method": "r²SCAN", "program": "dft", "energy_above_hull_meV_per_atom": 20, "magnetic_order": "none"}, "notes_on_the_results": {"notes": ["By Löwdin's projections in the DFT code, Pt's d orbitals hold 9.04 electrons, and dxy + dx²−y² − (dxz + dyz)/2 − dz² is +0.03, with z along the axis of Vzz. These counts move charge from anions to cations, so they compare only between sites with like neighbours, and to about 0.03 electron. A positive imbalance makes Vzz more positive, but uneven p orbitals, which aren't counted, often outweigh it.", "The gradient at Pt is what is left of large parts that cancel.", "At Sc1, Sc2, Sc3, Cu1 and Cu2, a coarser mesh of k-points may change the gradient by up to a quarter, or by 0.04 × 10²¹ V/m² where it is small."]}, "run_times": {"this_property": ["r²SCAN single point with electric field gradients (10 atoms, 2,352 k-points): 54 s on 4 vCPUs (Intel Xeon).", "r²SCAN single point with electric field gradients on a coarser k-mesh as a check (10 atoms, 1,176 k-points): 80 s on 4 vCPUs (Intel Xeon).", "r²SCAN single point (10 atoms, 484 k-points): 26 s on 4 vCPUs (AMD EPYC).", "Together these used 11 vCPU-minutes."]}}